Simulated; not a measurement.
{"formula": "CeIrH6", "space_group": "R-3m", "property": "Bader charges", "method": {"name": "r²SCAN, with Bader's analysis of the density", "program": "our DFT code", "known_error": "In our tests on over 100 crystals, our DFT code's and VASP's mean charges of an element differed by 0.01 e in the median, and by about 0.3 e at most, in perchlorates, where our DFT code's match a calculation with all the electrons."}, "notes": ["A Bader charge is not an oxidation state: in a salt it's usually smaller, and in an alloy it also counts how the atoms share the space.", "Our own script averages the atoms' charges, and gives any maximum of the density on a bond between two like atoms of a non-metal or metalloid to those atoms.", "The values leave out spin–orbit coupling.", "The remaining notes are on the crystal's structure and ground state.", "r²SCAN leaves the 4f electron of trivalent Ce at the Fermi level, which can make an insulator a metal. A partly filled 4f shell has several states in r²SCAN, and a calculation can end in one that is up to 0.1 eV per atom above the lowest.", "r²SCAN can choose the wrong magnetic order, or give one to a crystal that really has none."], "caution": "The crystal's structure or ground state is in some doubt; see the notes after the results.", "values": {"mean_charges_e": {"Ce": 2.0, "Ir": 0.01, "H": -0.33}, "mean_basin_volumes_Å3": {"Ce": 19.2, "Ir": 18.7, "H": 5.9}}, "structure": {"cell": {"a": 4.625, "c": 11.838}, "sites": [["Ce", "3a", 0, 0, 0], ["Ir", "3b", 0, 0, 0.5], ["H", "18h", 0.1609, 0.8391, 0.2433]], "relaxed_in": "r²SCAN", "starting_structure": "a calculated one from the Open Quantum Materials Database"}, "ground_state": {"method": "r²SCAN", "program": "our DFT code", "energy_above_hull_meV_per_atom": 0, "magnetic_order": "ferromagnetic", "kind_of_order_is_decided_in_this_method": false}, "notes_on_the_results": {"notes": ["The remaining notes are on the crystal's structure and ground state.", "The magnetic order is undecided, since the lowest states are too close to rank with confidence.", "Beside the open 4f shell of trivalent Ce, the gap in r²SCAN usually opens at the 4f levels, and one of this size was typically a third of HSE06's in our tests."]}, "run_times": {"this_property": ["Our DFT code, r²SCAN single point with Bader charges (8 atoms, 8×8×8 k-mesh, spin-polarised): 16 s on 4 vCPUs (AMD EPYC)."]}}